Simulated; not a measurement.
{"formula": "GdOBr", "space_group": "P4/nmm", "property": "dielectric response", "method": {"name": "r²SCAN+rVV10 finite displacements for the vibrations and the Born charges, by forces and Berry phases, and HSE06 perturbation theory for the electronic permittivity, at 0 K, in its magnetic order", "program": "dft", "known_error": "In our tests of this method on magnetic insulators in which HSE06 gave a value, most of them with a U, the electronic permittivity was typically 5% from the measured one (12 crystals, whose mean errors reached 10%), and the static one typically 7% (15, many measured at room temperature, whose mean errors reached 21%), but no tested crystal was made of layers or chains."}, "notes": ["Perturbation theory here doesn't take r²SCAN with spin, so the electronic permittivity is HSE06's, on the same structure.", "The indices and the reflectance, at normal incidence, hold well below the gap and above the vibrations, and the polarisability is by Clausius and Mossotti's relation. A single permittivity is a mean over directions, and the single index and the reflectance follow from the mean electronic permittivity. The principal indices are listed lowest first, and the birefringence is their spread.", "Tensors have x along a and y in the plane of a and b, and a Born tensor is that of the atom at its site's listed position, with a row for each direction of the field.", "The listed frequencies are harmonic, at Γ and transverse, with each degenerate set given once. Stability away from Γ wasn't calculated.", "The remaining notes are on the crystal's structure and ground state.", "The gap in r²SCAN+rVV10 is typically 20 to 30% too narrow, by our tests.", "r²SCAN+rVV10 can choose the wrong magnetic order, or give one to a crystal that really has none."], "values": {"static_permittivity": 12.2, "electronic_permittivity": 4.03, "ionic_permittivity": 8.17, "refractive_index": 2.01, "principal_refractive_indices": [1.925, 2.046, 2.046], "birefringence": 0.121, "reflectance_below_the_gap": 0.112, "electronic_polarisability_Å3_per_formula_unit": 7.32, "static_permittivity_tensor": [[14.9, 0, 0], [0, 14.9, 0], [0, 0, 6.68]], "electronic_permittivity_tensor": [[4.19, 0, 0], [0, 4.19, 0], [0, 0, 3.71]], "born_charges_e": [{"site": "Gd", "mean": 3.93, "tensor": [[4.35, 0, 0], [0, 4.35, 0], [0, 0, 3.08]]}, {"site": "O", "mean": -2.64, "tensor": [[-2.92, 0, 0], [0, -2.92, 0], [0, 0, -2.08]]}, {"site": "Br", "mean": -1.29, "tensor": [[-1.43, 0, 0], [0, -1.43, 0], [0, 0, -1.01]]}], "infrared_active_frequencies_cm-1": [82, 119, 356, 513], "permittivity_that_each_adds": [4.52, 0.68, 2.65, 0.31], "other_optical_frequencies_cm-1": [87, 120, 125, 193, 371, 516], "highest_polar_longitudinal_frequency_cm-1": 576}, "structure": {"origin_choice": 2, "cell": {"a": 3.883, "c": 8.094}, "sites": [["Gd", "2c", 0.25, 0.25, 0.1434], ["O", "2a", 0.75, 0.25, 0], ["Br", "2c", 0.25, 0.25, 0.6596]], "relaxed_in": "r²SCAN+rVV10", "starting_structure": "a calculated one from the Materials Project"}, "ground_state": {"method": "r²SCAN+rVV10", "program": "dft", "energy_above_hull_meV_per_atom": 0, "magnetic_order": "antiferromagnetic"}, "notes_on_the_results": {"notes": ["Of the 8.17 that the ions add to the mean permittivity, 4.52 comes from the vibration at 82 cm⁻¹ (kinetic energy 68% Br and 30% Gd), 2.65 from that at 356 cm⁻¹ (92% O) and 0.68 from that at 119 cm⁻¹ (68% Br and 32% Gd). The polar vibrations' mean frequency, weighted by what each adds and taken over inverse squares, is 104 cm⁻¹.", "The lowest optical vibration's kinetic energy is 68% Br and 30% Gd, and the highest one's 100% O.", "The structure's symmetry forbids piezoelectricity.", "For comparison, the crystal was relaxed again and calculated wholly in PBEsol, without dispersion forces. Its volume there is 0.9% larger. Its gap on the k-mesh is then 2.95 eV. That gives a mean electronic permittivity of 4.58 and a static one of 13.4, with the lowest vibration at 74 cm⁻¹. That relaxation, and any run in PBEsol with phonons or Berry phases, count in this record's times, but not in its values."]}, "run_times": {"this_property": ["r²SCAN+rVV10 finite-difference Γ-point phonons with their ground state (6 atoms, 72 k-points, spin-polarised): 41 s on 16 vCPUs (AMD EPYC).", "r²SCAN+rVV10 single point with Berry-phase polarisation, 9 runs (6 atoms, 108 k-points, spin-polarised): 11 to 25 s each on 4 vCPUs (AMD EPYC), summing to 2.4 min.", "HSE06 single point (6 atoms, 18 k-points, spin-polarised): 10 s on 16 vCPUs (AMD EPYC).", "HSE06 DFPT permittivity and Born charges with their ground state (6 atoms, 18 k-points, further k-points of its own for the field's response, spin-polarised): 69 s on 16 vCPUs (AMD EPYC).", "PBEsol single point (6 atoms, 72 k-points, spin-polarised): 8 s on 4 vCPUs (AMD EPYC).", "PBEsol relaxation, 2 runs (6 atoms, spin-polarised): 12 s (72 k-points, 9 steps) and 18 s (294 k-points, 2 steps) on 4 vCPUs (AMD EPYC).", "PBEsol single point with band energies, 2 runs (6 atoms, 294 k-points, spin-polarised): 12 s (bands at 3 k-points) and 22 s (bands at 69 k-points) on 4 vCPUs (AMD EPYC).", "PBEsol DFPT Γ-point phonons, permittivity and Born charges with their ground state (6 atoms, 128 k-points, further k-points of its own for the field's response, spin-polarised): 31 s on 16 vCPUs (AMD EPYC).", "Together these used 54 vCPU-minutes."]}}